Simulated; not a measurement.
{"material": "CdI₂-type ZnBr₂ on HfSe₂, parallel", "series": ["One layer on HfSe₂, parallel, on a common lattice: the upper layer changes", "CdI₂-type ZnBr₂ on one layer, parallel, on a common lattice: the lower layer changes"], "method": "Plane-wave PAW DFT in VASP, with static nuclei and a dipole correction, for a free-standing stack. It's relaxed in r²SCAN+rVV10 at 480 eV and 12×12 k-points, and again in each of rev-vdW-DF2, optB86b-vdW and LDA, on that method's own lattice. The layers are strained to one lattice, at which their tensions cancel, so there is no moiré. HSE06-D3(BJ) gives single points on the r²SCAN+rVV10 structures, at 350 eV and 9×9 k-points. Levels are generalised Kohn–Sham ones, on the mesh and the lines of symmetry, or for HSE06 on its mesh and at the main method's edges and valleys. Spin–orbit coupling is left out unless it's named, and starts with spin were tried in r²SCAN+rVV10. Each layer's type of structure is assumed, and it may never have been made in that form. The whole upper layer is shifted along the cell's long diagonal, and at each shift only its mean place in the plane is held. Each stacking keeps its symmetry, which in the hollows is threefold. Barriers and stresses are read from a Fourier series through those energies and slopes. Real bilayers switch by moving their walls, so the barrier gives no coercive field. The FFT grids are set by hand, so that compared runs share them, and VASP warns wherever one is under its accurate size.", "definitions": "In the eclipsed stacking the facing anions lie over each other, and the hollow ones are a third and two thirds of the cell's long diagonal from it. A stacking's letters are its planes' sites from the bottom, with capitals for the anions and a space between layers. Two layers are parallel if the sites run the same way from the first plane of each to its second. The binding energy is against the layers alone on the same lattice, per area of one interface, and a spacing is between the facing planes of atoms. The potential's step is the electrostatic potential in the vacuum above less that below, and so is positive where the dipole points up. An electron's vacuum level is that much higher below than above. The polarisation is the dipole per area, which is ε₀ times the step. The moved electrons are those that cross the middle of a gap as the layers are put together.", "known_errors": ["Against measurements, r²SCAN+rVV10's mean absolute error, as a share of their mean, is 16% for the steps of BN's and four dichalcogenides' parallel stacks of 2 to 6 layers (chiefly Wang et al., arXiv:2108.07659, and Cao et al., arXiv:2407.20303; 14 values, mostly too low; 18% in changes between like cases, with 13 of 16 the right way; mark met); 2.8% for a BN bilayer's steps up to 1.7 GPa (arXiv:2609.30491; 5 values, mostly too high; 13% in changes between like cases, with 10 of 10 the right way; mark met); 6% for the splittings at K between the layers of WSe₂ (2 values; 36% in changes between like cases, with 1 of 1 the right way; mark met); 7% for bilayers' shear modes (10 values, mostly too low; 29% in changes between like cases, with 4 of 4 the right way; mark met); 6% for their breathing modes (7 values, mostly too low; 48% in changes between like cases, with 5 of 5 the right way; mark met); 51% for a shear wall's width in WS₂ (Weston et al., arXiv:1911.12664, who don't define it; 1 value, too high; mark missed); 0.3% for hexagonal layers' lattice constants, against their bulk crystals' (11 values, mostly too high; 2.2% in changes between like cases, with 53 of 53 the right way; mark met); 1.6% for the distances between layers' middles, against their bulk crystals' (13 values, mostly too high; 3.4% in changes between like cases, with 67 of 67 the right way; mark met). The marks are our own, and were set beforehand.", "Barriers and binding energies weren't checked against measurements. In an early sample of these bilayers, the bridge's energy differs from the RPA's by 6% (40 cases, and 30% at worst) in r²SCAN+rVV10, and by 77% (40 cases, mostly above, and 124% at worst) in HSE06-D3(BJ). Neither the RPA nor HSE06-D3(BJ) has its own spacings, on which that energy depends steeply.", "The LDA has no long-range dispersion. Its binding energies in an early sample of bilayers differ from r²SCAN+rVV10's by 34% (144 cases, mostly below, and 50% at worst).", "In an early sample, Quantum ESPRESSO differs from VASP by 7% (47 cases, mostly below, and at worst −9.9 against +1.9 mV) in the step, and 11% (56 cases, mostly below, and 18% at worst) in the bridge's energy. Each such percentage is the sum of the differences' sizes over the sum of the values'. A later case can differ by more than the sample's worst.", "A Janus layer's own step differs between the codes through Quantum ESPRESSO's potentials, which were made for PBE. In one MoSSe layer its step is 11% under VASP's with PseudoDojo's and 5% over with SG15's, while harder potentials move VASP's by under 2%.", "Band edges and gaps weren't checked against measurements. These methods' gaps, HSE06's included, are usually under a free layer's quasiparticle gap."], "doubts": ["Some of these results are doubtful; see the notes after them."], "layers_from_the_bottom": [{"layer": "HfSe₂", "structure": "octahedral (T)", "r²SCAN+rVV10": {"own_lattice_constant_A": 3.748, "strain_percent": -0.26, "size_of_its_own_step_V": 0.0}}, {"layer": "CdI₂-type ZnBr₂", "structure": "octahedral (T)", "r²SCAN+rVV10": {"own_lattice_constant_A": 3.724, "strain_percent": 0.4, "size_of_its_own_step_V": 0.0}}], "symmetry": "The two hollow stackings aren't related by symmetry, so they can differ in energy, and their dipoles needn't be opposite.", "lattice_constant_A": {"r²SCAN+rVV10": 3.739, "rev-vdW-DF2": 3.738, "optB86b-vdW": 3.731, "LDA": 3.666}, "binding_energy_in_the_lower_hollow_meV_per_A2": {"r²SCAN+rVV10": 14.69, "LDA": 9.9}, "stackings": {"first hollow": {"sites": "AbC AbC", "spacing_A": {"r²SCAN+rVV10": 3.217, "rev-vdW-DF2": 3.143, "optB86b-vdW": 3.148, "LDA": 3.012}, "potential's_step_mV": {"r²SCAN+rVV10": 91.1, "rev-vdW-DF2": 96.7, "optB86b-vdW": 97.5, "LDA": 134.2, "HSE06-D3(BJ)": 72.3}, "upward_force_left_on_the_upper_layer_eV_per_A_per_cell": {"HSE06-D3(BJ)": -0.077}, "electrons_moved_up_1e12_per_cm2": {"r²SCAN+rVV10": [-2.09]}, "shear_mode_of_rigid_layers_per_cm": {"r²SCAN+rVV10": 13.9, "optB86b-vdW": 14.5, "LDA": 15.5}, "breathing_mode_of_rigid_layers_per_cm": {"r²SCAN+rVV10": 27.3, "rev-vdW-DF2": 28.3, "optB86b-vdW": 28.2, "LDA": 29.6}, "gap_eV": {"r²SCAN+rVV10": 0.898, "rev-vdW-DF2": 0.506, "optB86b-vdW": 0.492, "LDA": 0.25, "HSE06": 1.246}, "valence_and_conduction_edges_against_the_vacuum_above_eV": {"r²SCAN+rVV10": [-5.791, -4.894], "rev-vdW-DF2": [-5.588, -5.083], "optB86b-vdW": [-5.535, -5.042], "LDA": [-5.417, -5.167], "HSE06": [-6.001, -4.755]}, "their_places": {"r²SCAN+rVV10": ["Γ, with 100% and 0% on the layers from the bottom", "M, with 99% and 1% on the layers from the bottom"], "rev-vdW-DF2 with spin–orbit coupling": ["Γ, with 100% and 0% on the layers from the bottom", "M, with 99% and 1% on the layers from the bottom"], "HSE06": ["Γ, with 100% and 0% on the layers from the bottom", "M, with 100% and 0% on the layers from the bottom"]}}, "second hollow": {"sites": "AbC BcA", "energy_over_the_first_hollow_meV_per_cell": {"r²SCAN+rVV10": 8.23, "LDA": 14.95, "HSE06-D3(BJ)": 13.63}, "spacing_A": {"r²SCAN+rVV10": 3.284, "rev-vdW-DF2": 3.235, "optB86b-vdW": 3.232, "LDA": 3.118}, "potential's_step_mV": {"r²SCAN+rVV10": 49.1, "rev-vdW-DF2": 49.4, "optB86b-vdW": 51.5, "LDA": 61.4, "HSE06-D3(BJ)": 38.2}, "upward_force_left_on_the_upper_layer_eV_per_A_per_cell": {"HSE06-D3(BJ)": -0.073}, "electrons_moved_up_1e12_per_cm2": {"r²SCAN+rVV10": [-1.22]}, "shear_mode_of_rigid_layers_per_cm": {"r²SCAN+rVV10": 11.5, "optB86b-vdW": 11.4, "LDA": 11.0}, "breathing_mode_of_rigid_layers_per_cm": {"r²SCAN+rVV10": 27.1, "rev-vdW-DF2": 27.4, "optB86b-vdW": 27.7, "LDA": 28.1}, "gap_eV": {"r²SCAN+rVV10": 0.893, "rev-vdW-DF2": 0.502, "optB86b-vdW": 0.489, "LDA": 0.245, "HSE06": 1.243}, "valence_and_conduction_edges_against_the_vacuum_above_eV": {"r²SCAN+rVV10": [-5.822, -4.929], "rev-vdW-DF2": [-5.621, -5.119], "optB86b-vdW": [-5.568, -5.079], "LDA": [-5.47, -5.225], "HSE06": [-6.026, -4.783]}, "their_places": {"r²SCAN+rVV10": ["Γ, with 100% and 0% on the layers from the bottom", "M, with 100% and 0% on the layers from the bottom"], "rev-vdW-DF2 with spin–orbit coupling": ["Γ, with 100% and 0% on the layers from the bottom", "M, with 99% and 1% on the layers from the bottom"], "HSE06": ["Γ, with 100% and 0% on the layers from the bottom", "M, with 100% and 0% on the layers from the bottom"]}}, "bridge": {"sites": "midway between the hollows", "energy_over_the_first_hollow_meV_per_cell": {"r²SCAN+rVV10": 16.19, "LDA": 19.57, "HSE06-D3(BJ)": 23.8}, "spacing_A": {"r²SCAN+rVV10": 3.343, "LDA": 3.166}, "potential's_step_mV": {"r²SCAN+rVV10": 75.3, "LDA": 113.4, "HSE06-D3(BJ)": 59.3}, "upward_force_left_on_the_upper_layer_eV_per_A_per_cell": {"HSE06-D3(BJ)": -0.073}}, "eclipsed": {"sites": "AbC CaB", "energy_over_the_first_hollow_meV_per_cell": {"r²SCAN+rVV10": 64.81, "LDA": 59.23, "HSE06-D3(BJ)": 95.32}, "spacing_A": {"r²SCAN+rVV10": 3.814, "rev-vdW-DF2": 3.74, "optB86b-vdW": 3.732, "LDA": 3.658}, "potential's_step_mV": {"r²SCAN+rVV10": 88.0, "rev-vdW-DF2": 110.2, "optB86b-vdW": 112.8, "LDA": 143.6, "HSE06-D3(BJ)": 71.3}, "upward_force_left_on_the_upper_layer_eV_per_A_per_cell": {"HSE06-D3(BJ)": -0.067}}}, "sliding_between_the_hollows": {"change_in_the_step_from_the_first_to_the_second_mV": {"r²SCAN+rVV10": -42.0, "rev-vdW-DF2": -47.2, "optB86b-vdW": -46.0, "LDA": -72.8, "HSE06-D3(BJ)": -34.1}, "half_the_change_in_polarisation_pC_per_m": {"r²SCAN+rVV10": 0.186, "rev-vdW-DF2": 0.209, "optB86b-vdW": 0.203, "LDA": 0.322, "HSE06-D3(BJ)": 0.151}, "methods_agree_on_that_change's_sign": "yes", "methods_agree_on_the_lower_hollow": "yes", "barrier_from_the_lower_hollow_meV_per_cell": {"r²SCAN+rVV10": 16.54, "LDA": 20.58}, "barrier_from_the_lower_hollow_meV_per_A2": {"r²SCAN+rVV10": 1.367, "LDA": 1.769}, "barrier_from_the_higher_hollow_meV_per_cell": {"r²SCAN+rVV10": 8.31, "LDA": 5.63}, "largest_shear_stress_out_of_the_lower_hollow_MPa": {"r²SCAN+rVV10": 292.0, "LDA": 362.0}}, "r²SCAN+rVV10_along_the_long_diagonal": {"shift_from_the_eclipsed_stacking_A": [0.0, 1.079, 2.159, 2.698, 3.238, 3.778, 4.317, 5.396], "energy_meV_per_cell": [64.81, 40.64, 0.0, 8.26, 16.19, 13.57, 8.23, 41.95], "spacing_A": [3.814, 3.556, 3.217, 3.276, 3.343, 3.33, 3.284, 3.572], "potential's_step_mV": [88.0, 93.9, 91.1, 91.2, 75.3, 58.9, 49.1, 83.6]}, "r²SCAN+rVV10_structure_in_the_first_hollow": {"cell_A": [[3.2379, -1.8694, 0.0], [3.2379, 1.8694, 0.0], [0.0, 0.0, 24.0]], "fractional_positions": {"Se": "0.0000 0.0000 0.3064; 0.6667 0.6667 0.4366", "Hf": "0.3333 0.3333 0.3715", "Br": "0.0000 0.0000 0.5707; 0.6667 0.6667 0.6936", "Zn": "0.3333 0.3333 0.6321"}}, "notes_on_the_results": {"doubts": ["In r²SCAN+rVV10 a smooth curve misses the calculated energies or slopes by over 5% of the barrier, so what is read from that curve is rough. r²SCAN+rVV10's curve is instead drawn through its energies alone, since its forces can ripple across the FFT grid."]}, "run_times": ["r²SCAN+rVV10 relaxation in VASP, 12 runs (3 atoms): 59 to 543 s each on 8 vCPUs (AMD EPYC, Intel Xeon).", "r²SCAN+rVV10 relaxation in VASP, 10 runs (6 atoms): 416 to 1,888 s each on 16 vCPUs (AMD EPYC, Intel Xeon).", "r²SCAN+rVV10 single point and bands in VASP, 2 runs (6 atoms): 270 to 440 s each on 16 vCPUs (AMD EPYC).", "r²SCAN+rVV10 single points in VASP, 2 runs (6 atoms): 553 to 829 s each on 16 vCPUs (AMD EPYC, Intel Xeon).", "rev-vdW-DF2 relaxation in VASP, 13 runs (3 to 6 atoms): 54 to 539 s each on 8 vCPUs (AMD EPYC, Intel Xeon).", "rev-vdW-DF2 relaxation in VASP, 5 runs (6 atoms): 196 to 834 s each on 16 vCPUs (AMD EPYC, Intel Xeon).", "rev-vdW-DF2 single point and bands in VASP, 2 runs (6 atoms): 125 to 146 s each on 16 vCPUs (AMD EPYC).", "rev-vdW-DF2 single point and bands with spin–orbit coupling in VASP, 2 runs (6 atoms): 470 to 626 s each on 32 vCPUs (AMD EPYC).", "rev-vdW-DF2 single points in VASP, 2 runs (6 atoms): 507 to 597 s each on 8 vCPUs (AMD EPYC).", "optB86b-vdW relaxation in VASP, 13 runs (3 to 6 atoms): 41 to 417 s each on 8 vCPUs (AMD EPYC, Intel Xeon).", "optB86b-vdW relaxation in VASP, 5 runs (6 atoms): 280 to 885 s each on 16 vCPUs (AMD EPYC, Intel Xeon).", "optB86b-vdW single point and bands in VASP, 2 runs (6 atoms): 184 to 200 s each on 16 vCPUs (AMD EPYC).", "optB86b-vdW single points in VASP, 2 runs (6 atoms): 525 to 625 s each on 8 vCPUs (AMD EPYC).", "LDA relaxation in VASP, 13 runs (3 to 6 atoms): 32 to 341 s each on 8 vCPUs (AMD EPYC, Intel Xeon).", "LDA relaxation in VASP, 5 runs (6 atoms): 329 to 742 s each on 16 vCPUs (AMD EPYC).", "LDA single point and bands in VASP, 2 runs (6 atoms): 63 to 80 s each on 16 vCPUs (AMD EPYC).", "LDA single points in VASP, 2 runs (6 atoms): 414 to 415 s each on 8 vCPUs (AMD EPYC).", "HSE06-D3(BJ) single point in VASP, 4 runs (6 atoms): 1,070 to 1,790 s each on 32 vCPUs (AMD EPYC, Intel Xeon).", "r²SCAN+rVV10 single points with spin in VASP, 2 runs (6 atoms): 435 to 498 s each on 16 vCPUs (AMD EPYC).", "r²SCAN+rVV10 single points of the layers, together and alone, in VASP, 2 runs (6 atoms): 231 to 347 s each on 16 vCPUs (AMD EPYC, Intel Xeon).", "r²SCAN+rVV10 relaxation in VASP (6 atoms): 607 s on 32 vCPUs (AMD EPYC)."]}